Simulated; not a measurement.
{"formula": "Tl3Ho2TmSe6", "space_group": "C2/m", "property": "effective masses", "method": {"name": "r²SCAN+rVV10 without spin–orbit coupling or phonons, as the bare bands' conductivity masses, averaged over each edge's carriers at 300 K", "program": "Our DFT code and BoltzTraP2 26.3.1", "known_error": "We have no test with 4f electrons in the core, and in our tests against HSE06 with spin–orbit coupling, r²SCAN's mean masses were 8% off for the electrons of 12 semiconductors and 13% off for the holes of nine, which were mostly too light."}, "notes": ["A carrier's mass is the harmonic mean over directions.", "The distance to the next band is the least at one k-point, among the states within 0.1 eV of the edge.", "Spin–orbit coupling on its heavy atoms can change the masses markedly.", "Real 4f levels, which are left out, can lie within the gap, and then take the place of a band edge.", "Coordinates of k are in the reciprocal axes of the conventional cell.", "The remaining notes are on the crystal's structure and ground state.", "Ho and Tm are calculated as trivalent, with their 4f electrons held in the core, so those moments and levels are left out. Their PAW files are pslibrary's, regenerated with an added f projector that was set by agreement with VASP.", "Tm's empty 4f level may really lie below the conduction band, and narrow the gap.", "The gap in r²SCAN+rVV10 is typically 20 to 30% too narrow, by our tests.", "With spin–orbit coupling a gap in r²SCAN+rVV10 is usually too narrow, so it needn't be nearer the real one than the gap without.", "The ground state's values with spin–orbit coupling are our DFT code's without it, plus the changes that VASP finds in r²SCAN, since our DFT code can't add it with our PAW files that hold 4f electrons in the core."], "caution": "The crystal's structure or ground state is in some doubt; see the notes after the results.", "structure": {"cell": {"a": 7.096, "b": 12.292, "c": 8.054, "beta": 107.08}, "sites": [["Tl", "2a", 0, 0, 0], ["Tl", "4g", 0, 0.3328, 0], ["Ho", "4h", 0, 0.1666, 0.5], ["Tm", "2d", 0, 0.5, 0.5], ["Se", "4i", 0.2371, 0, 0.7044], ["Se", "8j", 0.2336, 0.3344, 0.7038]], "relaxed_in": "r²SCAN+rVV10", "starting_structure": "a calculated one from the Alexandria database"}, "values": {"electron_mass_mₑ": 0.82, "electron_masses_by_direction_mₑ": {"at 3° from the normal to the ab plane": 0.81, "across that direction": 0.82}, "electron_density_of_states_mass_mₑ": 2.4, "effective_density_of_conduction_states_at_300_K_per_cm3": 9.5e+19, "conduction_bottom_at": "near k = (0.11, 1, −0.04)", "distance_to_the_next_conduction_band_eV": 0.03, "hole_mass_mₑ": 0.28, "hole_masses_by_direction_mₑ": {"normal to the ab plane": 0.16, "along b": 0.46, "along a": 0.47}, "hole_density_of_states_mass_mₑ": 0.31, "effective_density_of_valence_states_at_300_K_per_cm3": 4.4e+18, "valence_top_at": "zone-boundary point k = (0, 0, 0.5)", "distance_to_the_next_valence_band_eV": 1.0}, "ground_state": {"method": "r²SCAN+rVV10", "program": "our DFT code", "energy_above_hull_meV_per_atom": 0, "magnetic_order_without_4f_moments": "none"}, "notes_on_the_results": {"notes": ["The remaining notes are on the crystal's structure and ground state.", "The ground state's band edges weren't searched for again with spin–orbit coupling, so its gap with that may be too wide."]}, "run_times": {"this_property": ["Our DFT code, r²SCAN+rVV10 single point with band energies, 6 runs (12 atoms, 30 k-points): from 15 s (bands at 55 k-points) to 34 s (bands at 271 k-points) on 16 vCPUs (Intel Xeon), summing to 2.6 min.", "Our DFT code, r²SCAN+rVV10 single point with band energies (12 atoms, 30 k-points, bands at 1 k-point): 20 s on 4 vCPUs (Intel Xeon).", "BoltzTraP2, band interpolation and Boltzmann transport (12 atoms, 4 bands, 672 irreducible k-points): 36 s on 4 vCPUs (AMD EPYC).", "Together these used 46 vCPU-minutes."]}}